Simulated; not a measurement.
{"formula": "Ba4PtTi2O10", "space_group": "Cmce", "property": "point defect", "of": {"defect": "F on O's site", "site": ["O", "8f", 0, 0.2302, 0.351]}, "method": {"name": "r²SCAN supercell at one k-point, searched from several starting structures in PBEsol, relaxed in VASP, given its energies by single points in our DFT code, corrected for its size, and set against HSE06's band edges", "program": "VASP 6.6.1 for the supercells' structures, with our DFT code for their energies, our DFT code for the band edges and the permittivity, and pydefect 0.10.1 for the correction", "known_error": "Twenty donors' levels were 0.15 eV from measured ones on average, but the seven deeper than 0.1 eV were 0.4 off and the worst 1.4; formation energies were 0.5 eV off for Schottky and Frenkel pairs, nearly all in halides, and a like calculation of neutral oxygen vacancies was 0.8 eV off. All those tests but the oxygen vacancies' had VASP's energies for the supercells, and not our DFT code's. The cells weren't relaxed again in our DFT code, which would usually change the energies only slightly. A capture's relaxation and emission peak are more sensitive to that."}, "notes": ["Only the nearest neighbours are listed, so longer bonds may be left out. In such a compound of Pt and Ti, HSE06's gap may be too wide as well as too narrow, and the levels' depths err with it. The edges' error also passes into the formation energies of charged states, and of those with a shallow or localised carrier.", "The remaining notes are on the crystal's structure and ground state.", "In our tests on compounds of Rh, Ir, Pd, Pt or Au with oxygen or a halogen, the gap in r²SCAN was typically 30 to 50% narrower than HSE06's, which may itself be too wide.", "With spin–orbit coupling a gap in r²SCAN is usually too narrow, so it needn't be nearer the real one than the gap without."], "caution": "The crystal's structure or ground state is in some doubt; see the notes after the results.", "values": {"host_band_gap_eV": 3.71, "stable_charges": [1, -1], "transition_levels": [{"charges": "+1/-1", "above_valence_band_eV": 2.5, "below_conduction_band_eV": 1.2}], "formation_energy_with_fermi_level_at_valence_band_top_eV": {"+1": -0.96, "0": 1.86, "-1": 4.04}, "formation_energy_with_fermi_level_in_mid_gap_eV": 0.89, "growth_for_these_energies": {"favours_the_defect": "most", "chemical_potentials_from_elements_at_0_K_eV": {"F": -3.81, "O": -1.31}, "in_equilibrium_with": ["elemental Pt", "solid BaF₂ from the Materials Project", "solid BaTiO₃ from the Materials Project"]}, "capture_of_a_carrier": {"charge_before": -1, "captures": "hole", "zero_phonon_line_eV": 2.18, "relaxation_energy_eV": null, "mean_phonon_energy_meV": null, "huang_rhys_factor": null, "classical_barrier_to_nonradiative_capture_eV": null, "emission_peak_if_radiative_eV": null, "emission_width_at_300_K_eV": null}}, "structure": {"cell": {"a": 5.786, "b": 13.403, "c": 13.134}, "sites": [["Ba", "8f", 0, 0.0306, 0.3593], ["Ba", "8f", 0, 0.2346, 0.1049], ["Pt", "4a", 0, 0, 0], ["Ti", "8f", 0, 0.1368, 0.8444], ["O", "8e", 0.25, 0.3767, 0.25], ["O", "8f", 0, 0.0352, 0.151], ["O", "8f", 0, 0.2302, 0.351], ["O", "16g", 0.2251, 0.1095, 0.9615]], "relaxed_in": "r²SCAN", "starting_structure": "a calculated one from the Materials Project"}, "ground_state": {"method": "r²SCAN", "program": "our DFT code", "energy_above_hull_meV_per_atom": 0, "magnetic_order": "none"}, "notes_on_the_results": {"notes": ["Charges from +1 to −1 were calculated, in a supercell of 102 atoms whose images lie 11.0 Å apart. There, at one mean-value k-point, away from Γ, VASP relaxed ten defect structures with PBEsol, and then, with r²SCAN, the best at each charge that the defect held. A relaxation stops, often at its first step in the second functional, once it is predicted to gain under 4 meV more in the first or 8 meV in the second, and that gain is counted. One that runs out of steps may have up to 50 meV left. The size correction (after Kumagai and Oba) uses a static permittivity of 17 to 35 by axis. Of three sites it is on the one that is lowest at a charge of +1, by 0.42 and 0.73 eV in PBEsol. Its other charges were started only there, and on another site its levels may differ. Of the four sites that O has, only three were calculated.", "Aligned by the mean electrostatic potential, HSE06's valence-band top lies 0.85 eV below r²SCAN's, and its conduction-band bottom 0.46 eV above r²SCAN's, whose gap is 2.40 eV with the supercell's settings. These values leave out spin–orbit coupling, which narrows the ground state's gap by 0.11 eV. Unless it is said below, a deep level stays put while those edges move, so its depth changes by that edge's shift.", "The formation energies and levels are from single points in our DFT code with r²SCAN, at the same k-point, on the structures that VASP relaxed: the perfect cell's and the defect's at charges of +1, 0 and −1. The elements' energies are our DFT code's too, as the chemical potentials are. The structures, the spins, the orbitals that decide which states count and the relaxation that follows a capture are VASP's. So are r²SCAN's own gap and band edges above, and the energy by which the perfect crystal traps a carrier, which therefore compares only roughly with the energies here.", "The level (+1/−1) takes more than one electron at once (negative U), and there the charge 0 lies 0.32 eV higher.", "At a charge of +1, it has 1 Ti at 2.08 Å and 3 Ba at 2.67 to 2.97 Å, where O had 1 Ti at 1.78 Å and 3 Ba at 2.68 to 2.95 Å. At a charge of −1, it has 1 Ti at 2.16 Å, 1 O at 2.61 Å and 3 Ba at 2.62 to 2.84 Å, where O had 1 Ti at 1.78 Å, 2 Ba at 2.68 to 2.95 Å and 1 O at 2.78 Å, and lies 0.5 Å off the site, and one O atom has moved 0.8 Å towards the defect's site.", "At a charge of −1 the defect can capture a hole from the valence-band top, which frees 2.18 eV. The energy that the atoms then give to phonons is uncertain, since before they move the captured carrier may lie partly in a band, so it isn't given, and nor is what follows from it. Any error in HSE06's gap passes into these energies. This capture is at the level (0/−1), 2.18 eV above the valence-band top and 1.52 eV below the conduction-band bottom. That isn't among the levels above, since the state at a charge of 0 misses being stable by 0.32 eV where it comes nearest. In that state, with one unpaired electron and 56% of the atoms' spin on one Pt, it has 1 Ti at 2.12 Å and 3 Ba at 2.64 to 3.03 Å, where O had 1 Ti at 1.78 Å and 3 Ba at 2.68 to 3.23 Å. The hole is taken from its band's edge, though by this method it first traps itself in this crystal, by 0.55 eV, which would lower the zero-phonon line by as much.", "F₂ and O₂ are taken as no richer than at 1000 K and 1 bar, and all else is at 0 K. With the Fermi level less than 0.96 eV above the valence-band top its energy is below zero, so it would form until it had pushed the Fermi level back. The supercell's shape and volume were held, and the strain around this F reaches its images, so the formation energies may be too high or too low.", "The remaining notes are on the crystal's structure and ground state.", "The ground state's band edges weren't searched for again with spin–orbit coupling, so its gap with that may be too wide."]}, "run_times": {"this_property": ["Our DFT code, HSE06 single point with band energies (34 atoms, 24 k-points, bands at 1 k-point): 3.3 min on 32 vCPUs (AMD EPYC).", "Our DFT code, r²SCAN single point with band energies (34 atoms, 75 k-points, bands at 4 k-points): 15 s on 16 vCPUs (AMD EPYC).", "Our DFT code, r²SCAN DFPT Γ-point phonons, permittivity and Born charges with their ground state (34 atoms, 30 k-points, further k-points of its own for the field's response): 3.3 min on 16 vCPUs (AMD EPYC).", "pydefect, finite-size charge corrections, 10 runs: 3 to 5 s each on 4 vCPUs, summing to 32 s.", "Our DFT code, r²SCAN single point, 4 runs (102 atoms, 1 k-point): from 42 s (charged cell) to 3.5 min (spin-polarised) on 4 vCPUs (Intel Xeon), summing to 6.5 min.", "Its runs, timed or not, include those on the perfect crystal, and any on an element, but not those behind its hull of competing phases."]}}